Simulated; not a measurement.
{"formula": "BaCaWF7", "space_group": "P2_1/c", "property": "band gap", "method": {"name": "HSE06, without phonons or spin–orbit coupling", "program": "dft", "known_error": "In our one test on a magnet of a 4d or 5d metal HSE06's gap was about 2 eV wider than the measured one, and in 44 magnetic insulators of 3d metals it missed by 0.7 eV on average."}, "notes": ["Excitations within a partly filled d shell can absorb light far below this gap.", "Spin–orbit coupling, which is left out, may change this gap.", "An atomic sphere holds only a third to three quarters of a 4d or 5d ion's spin.", "Coordinates of k are in the reciprocal axes of the conventional cell.", "The remaining notes are on the crystal's structure and ground state.", "The gap in r²SCAN+U may be too narrow, but a U on Mo or W can also open a gap in a crystal that is really a metal.", "The magnetic orders were compared without spin–orbit coupling, which is strong on W, and can change which is lowest.", "r²SCAN+U can choose the wrong magnetic order, or give one to a crystal that really has none."], "caution": "The crystal's structure or ground state is in some doubt; see the notes after the results.", "structure": {"cell": {"a": 5.749, "b": 10.933, "c": 9.673, "beta": 90.62}, "sites": [["Ba", "4e", 0.2273, 0.151, 0.4769], ["Ca", "4e", 0.1946, 0.572, 0.3581], ["W", "4e", 0.3049, 0.656, 0.7035], ["F", "4e", 0.0035, 0.7438, 0.7747], ["F", "4e", 0.0851, 0.5183, 0.1465], ["F", "4e", 0.1595, 0.5073, 0.6005], ["F", "4e", 0.2034, 0.7346, 0.5185], ["F", "4e", 0.3869, 0.1055, 0.8891], ["F", "4e", 0.4184, 0.5588, 0.8746], ["F", "4e", 0.4873, 0.6931, 0.279]], "relaxed_in": "r²SCAN+U (U = 3 eV on W)", "starting_structure": "a calculated one from the Alexandria database"}, "values": {"band_gap_eV": 3.8, "gap_type": "indirect, but nearly direct", "valence_top_at": "zone-boundary point k = (0.5, 0, 0)", "conduction_bottom_at": "Γ", "least_direct_gap_eV": 3.81, "least_direct_gap_at": "Γ", "band_gap_with_spin_orbit_eV": null, "sizes_of_the_largest_moments_within_atomic_spheres_μB": {"W": 1.48}}, "ground_state": {"method": "r²SCAN+U", "program": "dft", "energy_above_hull_meV_per_atom": 67, "band_gap_eV": 4.07, "band_gap_with_spin_orbit_eV": 3.95, "magnetic_order": "antiferromagnetic", "kind_of_order_is_decided_in_this_method": false}, "notes_on_the_results": {"notes": ["HSE06 with spin–orbit coupling isn't set up here for magnets. The change that the coupling makes in r²SCAN+U would leave a gap of 3.68 eV, but what it does to this partly filled shell there needn't hold in HSE06.", "The remaining notes are on the crystal's structure and ground state.", "The lowest calculated mixture of competing phases rests on the fitted energy of W, with which that metal's compounds are usually off by 0.1 eV for each of its atoms, and seldom by over 0.3. Alloys and other metal-rich compounds of W are left out in r²SCAN+U, and one of them might lower the mixture.", "The magnetic order is undecided, since the lowest states are too close to rank with confidence.", "The gap depends on the order: in r²SCAN+U and on the same k-points, another state, with a net moment of 1.5 μB per formula unit, has a gap that is 0.13 eV narrower.", "The ground state's band edges weren't searched for again with spin–orbit coupling, so its gap with that may be too wide."]}, "run_times": {"this_property": ["HSE06 single point with band energies (40 atoms, 8 k-points, bands at 4 k-points, spin-polarised): 2.0 min on 16 vCPUs (Intel Xeon).", "PBEsol+U single point (40 atoms, 4 k-points, spin-polarised): 12 s on 4 vCPUs (Intel Xeon).", "HSE06 single point (40 atoms, 8 k-points, spin-polarised): 73 s on 16 vCPUs (Intel Xeon).", "Together these used 53 vCPU-minutes."]}}